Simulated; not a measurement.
{"formula": "BaSrTeSe", "space_group": "R3m", "property": "band gap under pressure", "method": {"name": "r²SCAN+rVV10, from cells of slightly less and more volume with the shape and atoms relaxed, at 0 K", "program": "dft", "known_error": "In our tests of r²SCAN on nine mostly stiff crystals without moments, the gap's dE/d ln V was on average 1.0 eV from the measured one and its dE/dP 7 meV per GPa, though a soft crystal's error per GPa can be many times that."}, "notes": ["The slopes leave out spin–orbit coupling, which can change them.", "The remaining notes are on the crystal's structure and ground state.", "The gap in r²SCAN+rVV10 is typically 20 to 30% too narrow, by our tests.", "With spin–orbit coupling a gap in r²SCAN+rVV10 is usually too narrow, so it needn't be nearer the real one than the gap without."], "structure": {"cell": {"a": 4.682, "c": 23.055}, "sites": [["Ba", "3a", 0, 0, 0], ["Sr", "3a", 0, 0, 0.49], ["Te", "3a", 0, 0, 0.2403], ["Se", "3a", 0, 0, 0.749]], "relaxed_in": "r²SCAN+rVV10", "starting_structure": "a calculated one from the Alexandria database"}, "values": {"gap_slope_with_pressure_meV_per_GPa": -59.6, "gap_slope_with_log_volume_eV": 2.29, "least_direct_gap_slope_with_log_volume_eV": 1.93, "hydrostatic_bulk_modulus_GPa": 38.4}, "ground_state": {"method": "r²SCAN+rVV10", "program": "dft", "energy_above_hull_meV_per_atom": 39, "band_gap_eV": 2.01, "band_gap_with_spin_orbit_eV": 1.77, "magnetic_order": "none"}, "notes_on_the_results": {"notes": ["With 2% less and more volume (steps of 0.02 in ln V), and the shape and atoms relaxed, the pressure changes by +0.80 and −0.74 GPa, which is a bulk modulus of 38.4 GPa. Each 1% of volume changes a by 0.34% and c by 0.32%.", "The r²SCAN+rVV10 gap changes by −47 meV when squeezed and by +45 meV when stretched, so dE/d ln V is 2.29 eV and dE/dP is −59.6 meV per GPa.", "The least direct gap changes by −40 meV when squeezed and by +38 meV when stretched, so its dE/d ln V is 1.93 eV and its dE/dP is −50.3 meV per GPa."]}, "run_times": {"this_property": ["r²SCAN+rVV10 relaxation in a fixed cell, 5 runs (4 atoms, 256 k-points): from 10 s (1 step) to 17 s (3 steps) on 4 vCPUs (AMD EPYC), summing to 73 s.", "r²SCAN+rVV10 single point with band energies, 3 runs (4 atoms, 64 k-points): from 8 s (bands at 26 k-points) to 12 s (bands at 39 k-points) on 4 vCPUs (AMD EPYC), summing to 28 s.", "Together these used 6.7 vCPU-minutes."]}}